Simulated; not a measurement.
{"formula": "Rb3OsO4(OH)2", "space_group": "P2_1/m", "property": "Bader charges", "method": {"name": "r²SCAN, with Bader's analysis of the density", "program": "our DFT code", "known_error": "In our tests on over 100 crystals, our DFT code's and VASP's mean charges of an element differed by 0.01 e in the median, and by about 0.3 e at most, in perchlorates, where our DFT code's match a calculation with all the electrons."}, "notes": ["Sites are numbered by element in the order of the structure's list, and are given only where an element's atoms differ by 0.05 e or more.", "A Bader charge is not an oxidation state: in a salt it's usually smaller, and in an alloy it also counts how the atoms share the space.", "Our own script averages the atoms' charges, and gives any maximum of the density on a bond between two like atoms of a non-metal or metalloid to those atoms.", "The values leave out spin–orbit coupling.", "The remaining notes are on the crystal's structure and ground state.", "The magnetic orders were compared without spin–orbit coupling, which is strong on Os, and can change which is lowest.", "r²SCAN can choose the wrong magnetic order, or give one to a crystal that really has none."], "caution": "The crystal's structure or ground state is in some doubt; see the notes after the results.", "structure": {"cell": {"a": 6.659, "b": 9.692, "c": 6.761, "beta": 117.63}, "sites": [["Rb", "2e", 0.0034, 0.25, 0.0755], ["Rb", "4f", 0.2448, 0.5704, 0.5153], ["Os", "2e", 0.3982, 0.25, 0.8187], ["O", "2e", 0.1628, 0.25, 0.5448], ["O", "2e", 0.517, 0.25, 0.1136], ["O", "4f", 0.1907, 0.0871, 0.8498], ["O", "4f", 0.4296, 0.6155, 0.2139], ["H", "4f", 0.2902, 0.0331, 0.9795]], "relaxed_in": "r²SCAN", "starting_structure": "a calculated one from the Open Quantum Materials Database"}, "values": {"mean_charges_e": {"Rb": 0.87, "Os": 2.72, "O": -1.08, "H": 0.57}, "charges_of_unlike_sites_e": {"O1": -0.99, "O2": -0.96, "O3": -1.25, "O4": -1.01}, "mean_basin_volumes_Å3": {"Rb": 25.9, "Os": 9.9, "O": 16.5, "H": 2.4}}, "ground_state": {"method": "r²SCAN", "program": "our DFT code", "energy_above_hull_meV_per_atom": 1, "magnetic_order": "ferromagnetic", "kind_of_order_is_decided_in_this_method": false}, "notes_on_the_results": {"notes": ["The remaining notes are on the crystal's structure and ground state.", "The magnetic order is undecided, since the lowest states are too close to rank with confidence.", "Without a U, the gap in r²SCAN of a compound with moments on an open d shell can be several times too narrow."]}, "run_times": {"this_property": ["Our DFT code, r²SCAN single point with Bader charges (24 atoms, 96 k-points, spin-polarised): 22 s on 16 vCPUs (AMD EPYC)."]}}